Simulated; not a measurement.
{"material": "Pt5Al3", "space_group": "Pbam (55)", "method": "Plane-wave PAW DFT in our DFT code, on a perfect, fully ordered crystal, which may really be disordered, or stable only at another pressure or temperature. The main method, r²SCAN, relaxed it at 0 K within its space group, and searched its primitive cell for a lower electronic or magnetic state. Its Fermi surface is in r²SCAN, PBEsol, LAK (the meta-GGA of Lebeda, Aschebrock and Kümmel), HSE06 and r²SCAN with spin–orbit coupling, all from that structure and any moments, with no further search. Spin–orbit coupling is left out unless it's named. The interpolated bands were cut into sheets at a row of energies, for a thermal mean at 295 K, and Chambers's formula was summed over the electrons' semiclassical orbits on them, without magnetic breakdown. Except in any section on phonons, the scattering isn't calculated. Every state is assumed to have either the same mean free path λ or the same relaxation time, whose size then cancels from the weak-field Hall coefficient.", "definitions": "The Hall tensor R is that of E = (R B) × J, and is negative for electrons. Its mean is a third of its trace. The Hall density is 1/|eR|, from that mean, and counts the carriers only for a single round pocket. ρλ is the resistivity times an equal path, and its mean is that of the mean conductivity. The Hall mobility is the size of the mean R over the mean resistivity, so in an anisotropic metal it mixes directions. It's left out where the anisotropy is extreme, or puts it above the mobility for every choice of axes. The ballistic conductance is per area of the named plane. x lies along a, y in the plane of a and b, and z at right angles to both.", "tests": "Our tests, as shares of a Hall tensor's largest component (or of 0.5e-10 m³/C, if that is more), for assumed scattering: in the main method, finer meshes and sheets moved about 4,000 metals' tensors at 0 K by a median 0.3%, about one in 100 by over 10%, and the worst by 56%. Our own sum over the triangles stands in for the orbits where the usual sheets failed, where ρλ differs over tenfold between directions, or where the tensors at 0 and 295 K lie very far apart. In PBEsol, VASP with BoltzTraP2 repeated 131 cells of up to 8 atoms within a median 2.5% for equal paths and 5% for equal times, though a tenth were over about 20% off, and the worst 73%. The finer settings moved the mean transverse magnetoresistance at 100 T nm by a median 0.3% of itself and up to 20%, where it's over 0.001%. HSE06's k-mesh is twice as coarse as the others', and neither it nor the phonons' meshes were tested.", "lab_check": "Our Hall coefficients missed their lab check, which was fixed beforehand for equal paths. In 15 nonmagnetic compounds at room temperature, two of them silicides and none an aluminide, the main method's differed from the measured ones by a median 59%, with one sign wrong, and 5 of 14 elements' signs were wrong too. For equal times the compounds' differed by 57%, with no sign wrong. With the phonons' own scattering they differed by 39%, with no sign wrong, in the 14 that gave a value. Most of the measurements are of films or were read off figures, and three doubtful ones were left out. Other studies of three of our worst misses, which we looked for only afterwards, differ from those used by up to tenfold and lie nearer to ours, so these figures may overstate our errors up to twofold.", "series": ["The Al–Pt system: Hall coefficients"], "doubts": ["Some of these results are doubtful; see the notes after them."], "with_the_phonons'_scattering": "Its phonons weren't calculated, so its stability is unchecked too.", "Hall_coefficient_at_295_K_for_assumed_scattering_1e-10_m3_C": {"r²SCAN": {"equal_mean_free_paths": {"field along a": -8.48, "field along b": -4.95, "field along c": -3.42, "mean": -5.62}, "equal_relaxation_times": {"field along a": -7.22, "field along b": -2.15, "field along c": -2.18, "mean": -3.85}}, "PBEsol": {"equal_mean_free_paths": {"field along a": -8.52, "field along b": -4.98, "field along c": -3.31, "mean": -5.6}, "equal_relaxation_times": {"field along a": -7.2, "field along b": -2.28, "field along c": -2.15, "mean": -3.88}}, "LAK": {"equal_mean_free_paths": {"field along a": -8.49, "field along b": -4.91, "field along c": -3.39, "mean": -5.6}, "equal_relaxation_times": {"field along a": -7.51, "field along b": -2.17, "field along c": -2.04, "mean": -3.9}}, "HSE06": {"equal_mean_free_paths": {"field along a": -8.51, "field along b": -4.85, "field along c": -3.84, "mean": -5.73}, "equal_relaxation_times": {"field along a": -6.86, "field along b": -2.18, "field along c": -2.45, "mean": -3.83}}, "r²SCAN with spin–orbit coupling": {"equal_mean_free_paths": {"field along a": -9.37, "field along b": -4.54, "field along c": -1.68, "mean": -5.2}, "equal_relaxation_times": {"field along a": -8.2, "field along b": -1.56, "field along c": -0.271, "mean": -3.35}}}, "its_mean_for_equal_paths": {"sign": "All 5 methods with a value have it negative, though they share that assumption.", "range_across_methods_1e-10_m3_C": 0.53, "as_percent_of_their_mean_size": 9.6}, "from_that_mean": {"r²SCAN": {"sign": "as of electrons", "Hall_density_1e22_per_cm3": 1.11, "Hall_density_per_atom": 0.161, "Hall_mobility_for_each_nm_of_path_cm2_V_s": 2.84}, "PBEsol": {"sign": "as of electrons", "Hall_density_1e22_per_cm3": 1.11, "Hall_density_per_atom": 0.162, "Hall_mobility_for_each_nm_of_path_cm2_V_s": 2.82}, "LAK": {"sign": "as of electrons", "Hall_density_1e22_per_cm3": 1.11, "Hall_density_per_atom": 0.162, "Hall_mobility_for_each_nm_of_path_cm2_V_s": 2.83}, "HSE06": {"sign": "as of electrons", "Hall_density_1e22_per_cm3": 1.09, "Hall_density_per_atom": 0.158, "Hall_mobility_for_each_nm_of_path_cm2_V_s": 2.93}, "r²SCAN with spin–orbit coupling": {"sign": "as of electrons", "Hall_density_1e22_per_cm3": 1.2, "Hall_density_per_atom": 0.175, "Hall_mobility_for_each_nm_of_path_cm2_V_s": 2.49}}, "by_band_in_r²SCAN_for_equal_paths": {"about": "The bands near the Fermi level, upwards in energy, but for those with next to no part. Two that a screw axis sticks together on a face of the zone count as one.", "bands": [{"percent_of_the_conductivity": 77.7, "part_of_the_mean_Hall_coefficient_1e-10_m3_C": -2.18}, {"percent_of_the_conductivity": 22.3, "part_of_the_mean_Hall_coefficient_1e-10_m3_C": -3.44}]}, "magnetoresistance": {"about": "The rise of the resistivity in a field, in % and to no finer than 0.001, for equal paths. It depends only on the field times the path. A mean is over fields and currents along x, y and z. These values have no lab check.", "transverse_mean": {"r²SCAN": {"100 T nm": 1.4, "1000 T nm": 39.0}, "PBEsol": {"100 T nm": 1.4, "1000 T nm": 39.0}, "LAK": {"100 T nm": 1.3, "1000 T nm": 38.0}, "HSE06": {"100 T nm": 1.4, "1000 T nm": 38.0}, "r²SCAN with spin–orbit coupling": {"100 T nm": 1.7, "1000 T nm": 44.0}}, "longitudinal_mean": {"r²SCAN": {"100 T nm": 0.49, "1000 T nm": 9.8}, "PBEsol": {"100 T nm": 0.49, "1000 T nm": 9.8}, "LAK": {"100 T nm": 0.47, "1000 T nm": 9.7}, "HSE06": {"100 T nm": 0.47, "1000 T nm": 9.2}, "r²SCAN with spin–orbit coupling": {"100 T nm": 0.37, "1000 T nm": 7.8}}, "in_r²SCAN_at_100_T_nm": {"field along x": {"current along x": 0.75, "current along y": 2.0, "current along z": 1.4}, "field along y": {"current along x": 1.1, "current along y": 0.33, "current along z": 0.68}, "field along z": {"current along x": 1.9, "current along y": 1.2, "current along z": 0.39}}}, "Fermi_surface": {"r²SCAN": {"rho_lambda_1e-16_ohm_m2": {"along a": 26.4, "along b": 14.6, "along c": 22.1, "mean": 19.8}, "mean_speed_1e5_m_s": 5.76, "ballistic_conductance_1e15_S_m2": {"(001)": 0.342, "(100)": 0.313, "(010)": 0.443, "(110)": 0.353, "(101)": 0.334, "(011)": 0.367, "(111)": 0.351}}, "PBEsol": {"rho_lambda_1e-16_ohm_m2": {"along a": 26.7, "along b": 14.6, "along c": 22.2, "mean": 19.9}, "mean_speed_1e5_m_s": 5.35, "ballistic_conductance_1e15_S_m2": {"(001)": 0.341, "(100)": 0.31, "(010)": 0.442, "(110)": 0.351, "(101)": 0.332, "(011)": 0.365, "(111)": 0.349}}, "LAK": {"rho_lambda_1e-16_ohm_m2": {"along a": 26.4, "along b": 14.5, "along c": 22.3, "mean": 19.8}, "mean_speed_1e5_m_s": 5.88, "ballistic_conductance_1e15_S_m2": {"(001)": 0.342, "(100)": 0.313, "(010)": 0.445, "(110)": 0.353, "(101)": 0.333, "(011)": 0.366, "(111)": 0.35}}, "HSE06": {"rho_lambda_1e-16_ohm_m2": {"along a": 24.7, "along b": 14.4, "along c": 23.2, "mean": 19.6}, "mean_speed_1e5_m_s": 6.81, "ballistic_conductance_1e15_S_m2": {"(001)": 0.333, "(100)": 0.327, "(010)": 0.45, "(110)": 0.365, "(101)": 0.332, "(011)": 0.361, "(111)": 0.351}}, "r²SCAN with spin–orbit coupling": {"rho_lambda_1e-16_ohm_m2": {"along a": 27.3, "along b": 16.0, "along c": 22.4, "mean": 20.9}, "mean_speed_1e5_m_s": 5.29, "ballistic_conductance_1e15_S_m2": {"(001)": 0.331, "(100)": 0.301, "(010)": 0.409, "(110)": 0.336, "(101)": 0.322, "(011)": 0.355, "(111)": 0.338}}}, "at_0_K": {"Hall_coefficient_1e-10_m3_C": {"r²SCAN": {"equal_mean_free_paths": {"field along a": -8.42, "field along b": -5.06, "field along c": -3.52, "mean": -5.67}, "equal_relaxation_times": {"field along a": -7.2, "field along b": -2.21, "field along c": -2.24, "mean": -3.88}}}, "largest_change_of_a_component_with_finer_meshes_and_sheets_in_r²SCAN": {"equal_mean_free_paths": {"1e-10_m3_C": 0.014, "percent_of_the_largest_component": 0.2}, "equal_relaxation_times": {"1e-10_m3_C": 0.011, "percent_of_the_largest_component": 0.2}}}, "copper_calculated_likewise": {"Hall_coefficient_at_295_K_1e-10_m3_C": {"with_the_phonons'_scattering": {"r²SCAN": -0.399, "PBEsol": -0.389, "RPBE": -0.477}, "equal_mean_free_paths": {"r²SCAN": -0.357, "PBEsol": -0.358, "LAK": -0.35, "HSE06": -0.375}, "equal_relaxation_times": {"r²SCAN": -0.452, "PBEsol": -0.453, "LAK": -0.444, "HSE06": -0.472}}, "transverse_magnetoresistance_at_100_T_nm_percent": {"r²SCAN": 0.027, "PBEsol": 0.027, "LAK": 0.027, "HSE06": 0.028}}, "structure_in_r²SCAN": {"conventional_cell": {"lengths_A": [5.4247, 10.7935, 3.9721], "angles_deg": [90.0, 90.0, 90.0]}, "primitive_vectors_A": [[5.4247, 0.0, 0.0], [0.0, 10.7935, 0.0], [0.0, 0.0, 3.9721]], "fractional_sites": [["Pt", 0.0, 0.0, 0.0], ["Pt", 0.5, 0.5, 0.0], ["Pt", 0.0689, 0.2684, 0.0], ["Pt", 0.9311, 0.7316, 0.0], ["Pt", 0.4311, 0.7684, 0.0], ["Pt", 0.5689, 0.2316, 0.0], ["Pt", 0.2076, 0.6074, 0.5], ["Pt", 0.7924, 0.3926, 0.5], ["Pt", 0.2924, 0.1074, 0.5], ["Pt", 0.7076, 0.8926, 0.5], ["Al", 0.0, 0.5, 0.0], ["Al", 0.5, 0.0, 0.0], ["Al", 0.1836, 0.8606, 0.5], ["Al", 0.8164, 0.1394, 0.5], ["Al", 0.3164, 0.3606, 0.5], ["Al", 0.6836, 0.6394, 0.5]]}, "notes_on_the_results": {"doubts": ["In HSE06 the program warned of a possible lower state, with a gap or unpaired spins, though true metals can get that warning too. None was searched for."]}, "run_times": ["r²SCAN relaxation of the crystal, with a search for lower electronic states, in our DFT code (16 atoms): 188 s on 32 vCPUs (AMD EPYC).", "r²SCAN Fermi sheets at 295 K, with their orbits in a magnetic field, in our DFT code (16 atoms): 482 s on 16 vCPUs (AMD EPYC 9755).", "r²SCAN Fermi sheets at 0 K, with their orbits in a magnetic field, in our DFT code, 2 runs (16 atoms): 49 to 118 s each on 16 vCPUs (AMD EPYC).", "PBEsol Fermi sheets at 295 K, with their orbits in a magnetic field, in our DFT code (16 atoms): 189 s on 16 vCPUs (AMD EPYC).", "LAK Fermi sheets at 295 K, with their orbits in a magnetic field, in our DFT code (16 atoms): 345 s on 16 vCPUs (Intel Xeon).", "HSE06 Fermi sheets at 295 K, with their orbits in a magnetic field, in our DFT code (16 atoms): 344 s on 16 vCPUs (Intel Xeon).", "r²SCAN with spin–orbit coupling Fermi sheets at 295 K, with their orbits in a magnetic field, in our DFT code (16 atoms): 338 s on 16 vCPUs (AMD EPYC)."]}